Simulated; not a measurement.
{"formula": "Cs2CuNi3F12", "space_group": "R-3m", "property": "band gap", "method": {"name": "HSE06, without phonons or spin–orbit coupling", "program": "dft", "known_error": "In our tests HSE06 and r²SCAN disagreed on which magnets are half-metals, as on Co₂MnSi and Co₂FeSi, and we have no test of one spin's gap against measurement."}, "notes": ["HSE06 exaggerates a metal's splitting of the spins, and can make a half-metal of one that really has no such gap, or no moments.", "The calculation keeps the crystal's symmetry, so it could miss a gap that needs orbitals or charges to order, or atoms to pair.", "The remaining notes are on the crystal's structure and ground state.", "r²SCAN+U can choose the wrong magnetic order, or give one to a crystal that really has none."], "caution": "The crystal's structure or ground state is in some doubt; see the notes after the results.", "structure": {"cell": {"a": 7.138, "c": 17.897}, "sites": [["Cs", "6c", 0, 0, 0.3748], ["Cu", "3a", 0, 0, 0], ["Ni", "9d", 0.5, 0, 0.5], ["F", "18h", 0.1267, 0.8733, 0.9406], ["F", "18h", 0.1286, 0.8714, 0.1903]], "relaxed_in": "r²SCAN+U (U = 2.4 eV on Ni)", "starting_structure": "a calculated one from the Alexandria database"}, "values": {"band_gap_eV": 0.0, "gap_of_one_spin_eV": 5.7, "sizes_of_the_largest_moments_within_atomic_spheres_μB": {"Ni": 1.51, "Cu": 1.26}}, "ground_state": {"method": "r²SCAN+U", "program": "dft", "energy_above_hull_meV_per_atom": 0, "band_gap_eV": 0.0, "magnetic_order": "ferrimagnetic"}, "notes_on_the_results": {"notes": ["The bands touch, cross or nearly do, so any gap is under 0.05 eV.", "The band edges aren't followed once the gap has closed, so how far the bands overlap or have crossed is unknown.", "It is a half-metal in HSE06: the minority spin has a gap of 5.70 eV, with the Fermi level about 1.1 eV above the gap's lower edge.", "In r²SCAN+U it is a half-metal too.", "The remaining notes are on the crystal's structure and ground state.", "The crystal comes out as a metal with its U, which suits insulators: a U favours moments, and an order of charges or orbitals that would open a gap can be missed."]}, "run_times": {"this_property": ["HSE06 single point with band energies, 2 runs (18 atoms, 4×4×4 k-mesh, bands at 1 k-point, spin-polarised): 1.8 to 2.8 min each on 16 vCPUs (Intel Xeon).", "PBEsol+U single point, 6 runs (18 atoms, 2×2×2 k-mesh, spin-polarised): 10 to 11 s each on 4 vCPUs (Intel Xeon), summing to 65 s.", "PBEsol+U search for the lowest filling of the orbitals (18 atoms, 2×2×2 k-mesh, spin-polarised, light settings): 15 s on 4 vCPUs (Intel Xeon).", "Together these used 79 vCPU-minutes."]}}